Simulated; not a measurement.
{"formula": "Ta3NiRu2", "space_group": "Cmmm", "property": "relaxed structure and formation energy", "method": {"name": "r²SCAN", "program": "dft", "known_error": "On alloys and other crystals with few anions or none in our tests, it missed measured formation enthalpies by 0.05 eV per atom and volumes by 1.5% on average. Its competing phases and elements may have used any of our builds. Put on one zero, their energies agreed within 0.13 meV per atom in nine of ten, but about one magnetic run in fifty ended in another state."}, "notes": ["A learned potential took the relaxation's first steps, and DFT finished it. No distortion of lower symmetry was looked for, except any that an order of spins or orbitals brings, so the crystal may be unstable against one.", "The values with spin–orbit coupling rest on a further run, with no atom moved. All the others leave it out.", "The hull is built from a list of measured and predicted phases of these elements, in the same method. Most of those were relaxed by a learned potential and then loosely by DFT, which in a few left the potential's cell as it was.", "In our tests the cohesive energies of 22 transition metals missed by 0.4 eV per atom on average, and a compound carries its elements' errors in proportion.", "The states at the Fermi level are averaged over about 0.1 eV.", "A label such as Ta1 counts that element's sites, in the structure's order.", "The formation energy is relative to bcc Ta, ferromagnetic fcc Ni and hcp Ru.", "Our list of phases has no other structure of this formula, so none was compared."], "structure": {"cell": {"a": 4.325, "b": 13.262, "c": 6.374}, "sites": [["Ta", "4k", 0, 0, 0.2568], ["Ta", "8n", 0, 0.3245, 0.2345], ["Ni", "4i", 0, 0.1403, 0], ["Ru", "2b", 0.5, 0, 0], ["Ru", "2c", 0.5, 0, 0.5], ["Ru", "4j", 0, 0.1671, 0.5]], "relaxed_in": "r²SCAN", "before_relaxation": {"source": "a calculated one from the Alexandria database", "space_group": "Cmmm", "cell": {"a": 4.333, "b": 13.315, "c": 6.487}, "sites": [["Ta", "4k", 0, 0, 0.2577], ["Ta", "8n", 0, 0.3251, 0.2347], ["Ni", "4i", 0, 0.1415, 0], ["Ru", "2b", 0.5, 0, 0], ["Ru", "2c", 0.5, 0, 0.5], ["Ru", "4j", 0, 0.1673, 0.5]]}}, "values": {"formation_energy_eV_per_atom": -0.296, "energy_above_hull_meV_per_atom": 88, "cohesive_energy_eV_per_atom": 7.15, "band_gap_eV": 0.0, "states_at_fermi_level_per_eV_per_atom": 0.54, "unenhanced_sommerfeld_coefficient_mJ_per_K2_per_mol_of_atoms": 1.28, "density_g_per_cm3": 14.6, "volume_Å3_per_atom": 15.23, "magnetic_order": "none", "formation_energy_with_spin_orbit_eV_per_atom": -0.305, "band_gap_with_spin_orbit_eV": 0.0, "states_at_fermi_level_with_spin_orbit_per_eV_per_atom": 0.55, "dimensions_of_bonding": 3, "is_polar": false, "nearest_neighbours_Å": {"Ta–Ni": 2.48, "Ta–Ru": 2.66}, "neighbours": {"Ta1": "2 Ni at 2.48 Å, 6 Ru (2 at 2.66, 2 at 2.70 and 2 at 2.71 Å) and 6 Ta (1 at 3.10, 4 at 3.18 and 1 at 3.27 Å)", "Ta2": "3 Ni (2 at 2.67 and 1 at 2.86 Å), 5 Ru at 2.69 to 2.88 Å and 6 Ta at 2.93 to 3.38 Å", "Ni": "8 Ta (2 at 2.48, 4 at 2.67 and 2 at 2.86 Å) and 2 Ru at 2.85 Å", "Ru1": "8 Ta (4 at 2.71 and 4 at 2.77 Å), 4 Ni at 2.85 Å and 2 Ru at 3.19 Å", "Ru2": "8 Ta (4 at 2.66 and 4 at 2.88 Å) and 6 Ru (4 at 3.10 and 2 at 3.19 Å)", "Ru3": "8 Ta (2 at 2.69, 2 at 2.70 and 4 at 2.75 Å) and 4 Ru (2 at 3.08 and 2 at 3.10 Å)"}, "shortest_distances_of_other_pairs_Å": {"Ni–Ni": 3.63}, "lowest_mixture_of_other_formulas": [{"formula": "TaRu", "space_group": "P2/m", "share_of_atoms": 0.556, "formation_energy_eV_per_atom": -0.429, "structure_is_from": "our own calculations"}, {"formula": "TaNi3", "space_group": "I4/mmm", "share_of_atoms": 0.222, "formation_energy_eV_per_atom": -0.341, "structure_is_from": "the Materials Project"}, {"formula": "Ta3Ru", "space_group": "P4/mmm", "share_of_atoms": 0.222, "formation_energy_eV_per_atom": -0.313, "structure_is_from": "Alexandria"}], "energy_above_that_mixture_meV_per_atom": 88}, "notes_on_the_results": {"notes": ["No lower state came from starting with parallel spins. The first, coarse run had moments, which died in the relaxation."]}, "run_times": {"relaxation_and_ground_state": ["The learned potential PET-OMat, first guess at the structure, which DFT may not use (12 atoms): 8 s on 4 vCPUs (Intel Xeon).", "r²SCAN single point, 5 runs (12 atoms): from 13 s (200 k-points, light settings) to 43 s (200 k-points, spin-polarised, light settings) on 4 vCPUs (Intel Xeon), summing to 2.4 min.", "r²SCAN relaxation, 2 runs (12 atoms, 192 k-points, spin-polarised, 6 steps): 16 to 17 s each on 16 vCPUs (AMD EPYC).", "r²SCAN single point with band energies (12 atoms, 240 k-points, bands at 214 k-points): 9 s on 16 vCPUs (AMD EPYC).", "r²SCAN single point with density of states (12 atoms, 144 k-points, 1,152-point k-mesh for the density of states): 11 s on 16 vCPUs (AMD EPYC).", "r²SCAN+SOC single point with density of states (12 atoms, 144 k-points, 1,152-point k-mesh for the density of states): 34 s on 16 vCPUs (AMD EPYC).", "Together these used 33 vCPU-minutes."]}}